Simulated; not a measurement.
{"formula": "BaSb2Te4", "space_group": "Fdd2", "property": "Bader charges", "method": {"name": "r²SCAN+rVV10, with Bader's analysis of the density", "program": "our DFT code", "known_error": "In our tests on over 100 crystals, our DFT code's and VASP's mean charges of an element differed by 0.01 e in the median, and by about 0.3 e at most, in perchlorates, where our DFT code's match a calculation with all the electrons."}, "notes": ["Sites are numbered by element in the order of the structure's list, and are given only where an element's atoms differ by 0.05 e or more.", "A Bader charge is not an oxidation state: in a salt it's usually smaller, and in an alloy it also counts how the atoms share the space.", "Our own script averages the atoms' charges, and gives any maximum of the density on a bond between two like atoms of a non-metal or metalloid to those atoms.", "The values leave out spin–orbit coupling.", "The remaining notes are on the crystal's structure and ground state.", "Without spin–orbit coupling, a narrow gap in r²SCAN+rVV10 of a compound of Sb, Te, Hg or Tl can be too wide as well as too narrow.", "With spin–orbit coupling a gap in r²SCAN+rVV10 is usually too narrow, so it needn't be nearer the real one than the gap without."], "structure": {"cell": {"a": 15.112, "b": 13.908, "c": 9.704}, "sites": [["Ba", "8a", 0, 0, 0], ["Sb", "16b", 0.088, 0.1237, 0.5917], ["Te", "16b", 0.0489, 0.1354, 0.3038], ["Te", "16b", 0.0998, 0.426, 0.169]], "relaxed_in": "r²SCAN+rVV10", "starting_structure": "a calculated one from the Alexandria database"}, "values": {"mean_charges_e": {"Ba": 1.39, "Sb": 0.65, "Te": -0.67}, "charges_of_unlike_sites_e": {"Te1": -0.73, "Te2": -0.61}, "mean_basin_volumes_Å3": {"Ba": 28.4, "Sb": 28.4, "Te": 42.4}}, "ground_state": {"method": "r²SCAN+rVV10", "program": "our DFT code", "energy_above_hull_meV_per_atom": 93, "magnetic_order": "none"}, "run_times": {"this_property": ["Our DFT code, r²SCAN+rVV10 single point with Bader charges (14 atoms, 72 k-points): 61 s on 4 vCPUs (AMD EPYC)."]}}